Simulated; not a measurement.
{"formula": "KH2PO4", "space_group": "Fdd2", "property": "vacancy", "of": {"defect": "O vacancy", "site": ["O", "16b", 0.034, 0.3851, 0.1184], "charge": 0}, "method": {"name": "r²SCAN supercell, relaxed in a fixed cell", "program": "dft", "known_error": "In 25 pure metals the vacancy's energy was 0.3 eV from the measured one on average and up to 1.1 eV off, and O's in twelve oxides 0.8 eV and up to 1.9; no alloy or metallic compound was checked, and of magnetic compounds only two oxides, whose O vacancies were 0.3 and 0.9 eV too high."}, "notes": ["It is in a supercell of 64 atoms that repeats every 10.2 Å.", "In the compound the chemical potential of O is at most its element's, and wherever it is lower, the vacancy costs less by as much.", "Only the neutral defect was calculated, though in a crystal with a gap a charged one may cost less.", "An element's sites are numbered in the order in which the structure lists them.", "The remaining notes are on the crystal's structure and ground state.", "The gap in r²SCAN is typically 20 to 30% too narrow, by our tests."], "structure": {"cell": {"a": 10.597, "b": 10.522, "c": 6.948}, "sites": [["K", "8a", 0, 0, 0], ["H", "16b", 0.0351, 0.184, 0.6171], ["P", "8a", 0, 0, 0.4805], ["O", "16b", 0.034, 0.3851, 0.1184], ["O", "16b", 0.1161, 0.0343, 0.3652]], "relaxed_in": "r²SCAN", "starting_structure": "a measured one from the Crystallography Open Database"}, "values": {"formation_energy_with_its_atom_put_in_its_element_eV": 3.76, "the_same_with_no_atom_moved_eV": 6.08, "element_as": "O₂ molecules", "change_of_net_moment_muB": 0.0}, "ground_state": {"method": "r²SCAN", "program": "dft", "energy_above_hull_meV_per_atom": 0, "magnetic_order": "none"}, "notes_on_the_results": {"notes": ["Of the sites that DFT relaxed, the cheapest is O1.", "Relaxing moves the nearest atom, H, by 0.78 Å inwards. The distances that shorten by 0.4 Å or more, to under 3.6 Å, are 1 H–P from 2.19 to 1.41 Å, 1 H–O from 3.15 to 2.36 Å, 1 H–O from 3.30 to 2.37 Å, 1 H–O from 3.83 to 3.13 Å, 1 H–H from 3.40 to 2.58 Å and 1 H–H from 3.94 to 3.00 Å.", "The crystal's gap in r²SCAN is 6.27 eV, and the vacancy leaves no level deep in it, and no free electrons or holes. Its filled levels lie up to about 0.2 eV above the valence band, so any electrons that it frees lie there or lower.", "A learned potential (PET-OMat) gave DFT its first guesses, and found no other low minimum by pushing the atoms around this vacancy. From the undistorted crystal, DFT reached the same energy. Also relaxed: O2, 0.93 eV higher (its largest move is P's 0.16 Å and its highest filled level lies about 1.6 eV above the valence band)."]}, "run_times": {"this_property": ["The learned potential PET-OMat, relaxations of a supercell with a vacancy (63 atoms, 2 defect positions): 97 s on 16 vCPUs (AMD EPYC).", "r²SCAN relaxation in a fixed cell, 4 runs (2×2×2 k-mesh): from 28 s (63 atoms, 7 steps) to 40 s (63 atoms, 13 steps) on 16 vCPUs (Intel Xeon), summing to 2.3 min.", "r²SCAN single point, 9 runs (63 atoms): from 16 s (2×2×2 k-mesh) to 57 s (3×3×3 k-mesh) on 16 vCPUs (Intel Xeon), summing to 4.6 min.", "r²SCAN single point, 2 runs (16 atoms): 8 s (32 k-points) and 13 s (108 k-points) on 4 vCPUs (Intel Xeon).", "Together these used 2.3 vCPU-hours.", "Its runs, timed or not, include those on the perfect crystal, but not any shared ones behind its element's energy."]}}